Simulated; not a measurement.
{"formula": "Th2S5", "space_group": "Pbcn", "property": "point defect", "of": {"defect": "As on S's site", "site": ["S", "8d", 0.0978, 0.3986, 0.1506]}, "method": {"name": "r²SCAN supercell at one k-point, searched from several starting structures in PBEsol, corrected for its size, and set against HSE06's band edges", "program": "VASP 6.6.1, with our DFT code for the band edges and the permittivity, and pydefect 0.10.1 for the correction", "known_error": "Twenty-four acceptors' levels were 0.26 eV from measured ones on average, and mostly too deep; formation energies were 0.5 eV off for Schottky and Frenkel pairs, nearly all in halides, and a like calculation of neutral oxygen vacancies was 0.8 eV off."}, "notes": ["The remaining notes are on the crystal's structure and ground state.", "The gap in r²SCAN is typically 20 to 30% too narrow, by our tests."], "caution": "Some of these results are doubtful; see the notes after them.", "values": {"host_band_gap_eV": 2.74, "stable_charges": [3, 0, -1], "further_charges_may_be_stable": true, "transition_levels": [{"charges": "+3/0", "above_valence_band_eV": 0.47, "below_conduction_band_eV": 2.27}, {"charges": "0/-1", "above_valence_band_eV": 0.61, "below_conduction_band_eV": 2.12}], "formation_energy_with_fermi_level_at_valence_band_top_eV": {"+3": 0.62, "+2": 1.22, "+1": 1.59, "0": 2.03, "-1": 2.64}, "formation_energy_with_fermi_level_in_mid_gap_eV": 1.27, "growth_for_these_energies": {"favours_the_defect": "most", "chemical_potentials_from_elements_at_0_K_eV": {"As": -0.2, "S": -0.15}, "in_equilibrium_with": ["solid ThS₂ from Alexandria", "solid As₂S₃ from the Materials Project"]}, "unpaired_electrons": {"+3": 0, "0": 1, "-1": 0}, "capture_of_a_carrier": {"charge_before": 0, "captures": "electron", "zero_phonon_line_eV": 2.12, "relaxation_energy_eV": 0.4, "mean_phonon_energy_meV": 21, "huang_rhys_factor": 19.4, "classical_barrier_to_nonradiative_capture_eV": 1.85, "emission_peak_if_radiative_eV": 1.72, "emission_width_at_300_K_eV": 0.35}}, "structure": {"cell": {"a": 7.646, "b": 10.226, "c": 7.686}, "sites": [["Th", "8d", 0.2325, 0.1461, 0.0203], ["S", "4c", 0, 0.7517, 0.25], ["S", "8d", 0.0978, 0.3986, 0.1506], ["S", "8d", 0.1381, 0.1082, 0.389]], "relaxed_in": "r²SCAN", "starting_structure": "a calculated one from the Materials Project"}, "ground_state": {"method": "r²SCAN", "program": "our DFT code", "energy_above_hull_meV_per_atom": 0, "magnetic_order": "none"}, "notes_on_the_results": {"notes": ["Charges from +3 to −1 were calculated, in a supercell of 56 atoms whose images lie 10.8 Å apart. There, at one mean-value k-point, away from Γ, VASP relaxed 19 defect structures with PBEsol, and then, with r²SCAN, the best at each charge that the defect held. A relaxation stops, often at its first step in the second functional, once it is predicted to gain under 4 meV more in the first or 8 meV in the second, and that gain is counted. One that runs out of steps may have up to 50 meV left. The size correction (after Kumagai and Oba) uses a static permittivity of 18 to 33 by axis. Of three sites it is on the one that is lowest at a charge of −1, by 0.19 and 1.26 eV in PBEsol. Its other charges were started only there, and on another site its levels may differ.", "Aligned by the mean electrostatic potential, HSE06's valence-band top lies 0.29 eV below r²SCAN's, and its conduction-band bottom 0.33 eV above r²SCAN's, whose gap is 2.11 eV with the supercell's settings. These values leave out spin–orbit coupling, which widens the ground state's gap by 0.02 eV. Unless it is said below, a deep level stays put while those edges move, so its depth changes by that edge's shift.", "The level (+3/0) takes more than one electron at once (negative U), and there the charge +2 lies 0.13 eV higher and +1 lies 0.03 eV higher.", "At a charge of −1, it has 2 S at 2.33 to 2.65 Å, where S had 1 S at 2.14 Å. At a charge of 0, with one unpaired electron and 42% of the atoms' spin on one As, it has 2 S at 2.32 to 2.62 Å, where S had 1 S at 2.14 Å. At a charge of +3, it has 2 S at 2.28 Å, where S had 1 S at 2.14 Å, and lies 0.5 Å off the site, and one S atom has moved 0.7 Å towards the defect's site.", "At a charge of +1 it or the atoms near it can rearrange, but the best such structure that was found misses being stable by 0.03 eV where it comes nearest: it has 3 S at 2.30 to 2.67 Å, where S had 2 S at 2.14 to 2.85 Å, and lies 0.7 Å off the site.", "At a charge of 0 the defect can capture an electron from the conduction-band bottom, which frees 2.12 eV. The atoms then move, by 3.6 amu^½ Å in mass-weighted distance, and give 0.40 eV to phonons, so the emission peaks at 1.72 eV. Of that relaxation, 0.13 eV is the correction for the cell's size, mostly for the ions' polarisation beyond it. The motion and its forces are only those within the cell. By the forces that set off that motion, the phonons' mean energy is 21 meV, and so the Huang–Rhys factor is 19. That makes the band 0.21 eV wide at half its height in the cold, and 0.35 eV at 300 K. The two states' parabolas cross 1.8 eV up, which is the classical barrier to capture without light. Any error in HSE06's gap passes into these energies. Stiff modes rule the phonons' mean energy, so the Huang–Rhys factor is a lower bound. In our tests in GaN, this method's emission peaks were 0.15 to 0.9 eV too low.", "Much of the conduction-band bottom lies on Th, whose 5f levels r²SCAN misplaces, so the defect's levels are less sure than usual.", "With the Fermi level less than 0.09 eV below the conduction-band bottom its energy is below zero, so it would form until it had pushed the Fermi level back.", "Only the nearest neighbours are listed, so longer bonds may be left out. HSE06 often makes so wide a gap too narrow, by a few tenths of an eV or, in the widest, by over 2 eV, so levels may lie further from one edge or both than is given, and one just inside the true gap may be missed. The edges' error also passes into the formation energies of charged states, and of those with a shallow or localised carrier."]}, "run_times": {"this_property": ["Our DFT code, r²SCAN single point (28 atoms, 3×3×3 k-mesh): 25 s on 4 vCPUs (Intel Xeon).", "Our DFT code, HSE06 single point with band energies (28 atoms, 3×3×3 k-mesh, bands at 5 k-points): 3.5 min on 32 vCPUs (AMD EPYC).", "Our DFT code, r²SCAN single point with band energies (28 atoms, 32 k-points, bands at 4 k-points): 40 s on 4 vCPUs (Intel Xeon).", "Our DFT code, r²SCAN DFPT Γ-point phonons, permittivity and Born charges with their ground state (28 atoms, 36 k-points, 100-point k-mesh for the density and further k-points of its own for the field's response): 7.6 min on 16 vCPUs (Intel Xeon).", "pydefect, finite-size charge corrections, 38 runs: 2 to 4 s each on 4 vCPUs, summing to 87 s.", "Its runs, timed or not, include those on the perfect crystal, and any on an element, but not those behind its hull of competing phases."]}}